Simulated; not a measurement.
{"formula": "C10H8ClMnN3O2", "space_group": "P-1", "property": "surface energy and band edges", "of": {"face": "(1 2 0)", "termination": "2 H (out of CO2H2), with Cl at 0.30 Å, half a plane of Mn2C18N6H10 at 0.94 Å, H at 1.43 Å, CO2 (out of CO2H2) at 1.89 Å and CO2H2 at 3.02 Å beneath it as cut"}, "method": {"name": "r²SCAN+rVV10 on a slab", "program": "dft"}, "notes": ["The cut isn't flat, but goes round some atoms.", "The cut breaks 2.2 Mn–Cl (2.54 Å) bonds per nm², for the two new faces together.", "The slab is bare and stoichiometric. A learned potential (PET-OMat) chose its cut and starting positions, from which r²SCAN+rVV10 relaxed it, with its middle held.", "The remaining notes are on the crystal's structure and ground state.", "Without a U, the gap in r²SCAN+rVV10 of a compound with moments on an open d shell can be several times too narrow.", "r²SCAN+rVV10 can choose the wrong magnetic order, or give one to a crystal that really has none."], "caution": "Some of these results are doubtful; see the notes after them.", "values": {"surface_energy_J_per_m2": null, "ionisation_energy_eV": null, "electron_affinity_eV": null}, "structure": {"cell": {"a": 7.767, "b": 8.437, "c": 9.013, "alpha": 91.5, "beta": 103.46, "gamma": 109.88}, "sites": [["Mn", "2i", 0.057, 0.1976, 0.118], ["C", "2i", 0.0596, 0.2264, 0.4605], ["C", "2i", 0.092, 0.7184, 0.6183], ["C", "2i", 0.1057, 0.2237, 0.6188], ["C", "2i", 0.22, 0.6639, 0.5637], ["C", "2i", 0.2297, 0.4774, 0.0249], ["C", "2i", 0.2566, 0.175, 0.6858], ["C", "2i", 0.2995, 0.1327, 0.4363], ["C", "2i", 0.3306, 0.6287, 0.6929], ["C", "2i", 0.3388, 0.6431, 0.9725], ["C", "2i", 0.357, 0.1303, 0.5935], ["O", "2i", 0.0826, 0.371, 0.9368], ["O", "2i", 0.297, 0.4525, 0.1599], ["N", "2i", 0.1231, 0.7163, 0.7708], ["N", "2i", 0.1541, 0.1791, 0.3701], ["N", "2i", 0.2686, 0.6623, 0.8139], ["H", "2i", 0.0276, 0.2614, 0.6892], ["H", "2i", 0.23, 0.6494, 0.447], ["H", "2i", 0.2928, 0.1694, 0.8086], ["H", "2i", 0.3369, 0.7484, 0.0446], ["H", "2i", 0.37, 0.096, 0.3583], ["H", "2i", 0.4476, 0.5836, 0.7098], ["H", "2i", 0.4767, 0.0929, 0.6423], ["H", "2i", 0.4859, 0.6533, 0.9893], ["Cl", "2i", 0.2379, 0.0241, 0.055]], "relaxed_in": "r²SCAN+rVV10", "starting_structure": "a measured one from the Crystallography Open Database", "slab": {"atoms": 300, "thickness_A": 18.1, "surface_cell": {"a": 9.01, "b": 20.04, "gamma": 99.8}}}, "ground_state": {"method": "r²SCAN+rVV10", "program": "dft", "energy_above_hull_meV_per_atom": 226, "magnetic_order": "antiferromagnetic"}, "notes_on_the_results": {"notes": ["More than 3.5 Å below the face, neighbouring atoms move 0.5 Å against each other as the slab relaxes, so it may no longer be a piece of this crystal. So its figures are unreliable, and none is given as a value.", "The remaining notes are on the crystal's structure and ground state.", "Its volume ends 6% smaller than in the measured structure from which it began. The calculation leaves out thermal and zero-point expansion."], "on_the_method": {"known_error": "None applies, since it gives no value."}}, "run_times": {"this_property": ["The learned potential PET-OMat, first guess at the structure, which DFT may not use (50 atoms): 25 s on 4 vCPUs (AMD EPYC).", "The learned potential PET-OMat, screening and relaxations of candidate slabs, 5 runs: from 8 s (at most 96 atoms) to 36 min (at most 200 atoms, 14 faces) on 16 vCPUs (AMD EPYC), summing to 52 min.", "r²SCAN+rVV10 relaxation in a fixed cell, 6 runs (spin-polarised, cell with vacuum): from 2.4 min (150 atoms, 4 k-points, 9 steps) to 9.8 min (300 atoms, 2 k-points, 13 steps) on 16 vCPUs (AMD EPYC), summing to 39 min.", "r²SCAN+rVV10 single point, 10 runs (spin-polarised): from 22 s (50 atoms, 24 k-points) to 4.2 min (300 atoms, 3 k-points, cell with vacuum) on 16 vCPUs (AMD EPYC), summing to 14 min.", "r²SCAN+rVV10 single point with band energies, 3 runs (spin-polarised): from 23 s (50 atoms, 18 k-points, bands at 1 k-point) to 8.4 min (300 atoms, 3 k-points, bands at 10 k-points, cell with vacuum) on 16 vCPUs (AMD EPYC), summing to 12 min.", "HSE06 single point with band energies (50 atoms, 18 k-points, bands at 3 k-points, spin-polarised): 77 s on 32 vCPUs (AMD EPYC).", "HSE06 single point (100 atoms, 4 k-points, spin-polarised, cell with vacuum): 3.4 min on 16 vCPUs (AMD EPYC).", "Together these used 33 vCPU-hours.", "These runs were for 4 cuts of its faces together."]}}